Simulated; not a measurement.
{"formula": "Pd7Cu2", "space_group": "C2/m", "property": "relaxed structure and formation energy", "method": {"name": "r²SCAN", "program": "dft", "known_error": "On alloys and other crystals with few anions or none in our tests, it missed measured formation enthalpies by 0.05 eV per atom and volumes by 1.5% on average. Its competing phases and elements may have used any of our builds. Put on one zero, their energies agreed within 0.13 meV per atom in nine of ten, but about one magnetic run in fifty ended in another state."}, "notes": ["A learned potential took the relaxation's first steps, and DFT finished it. No distortion of lower symmetry was looked for, except any that an order of spins or orbitals brings, so the crystal may be unstable against one.", "The hull is built from a list of measured and predicted phases of these elements, in the same method. Most of those were relaxed by a learned potential and then loosely by DFT, which in a few left the potential's cell as it was.", "In our tests the cohesive energies of 22 transition metals missed by 0.4 eV per atom on average, and a compound carries its elements' errors in proportion.", "The states at the Fermi level are averaged over about 0.1 eV.", "A label such as Pd1 counts that element's sites, in the structure's order.", "The formation energy is relative to fcc Pd (ferromagnetic in r²SCAN, unlike the real metal; the moments lower that metal by about 10 meV per Pd atom) and fcc Cu.", "Our list of phases has no other structure of this formula, so none was compared."], "caution": "Some of these results are doubtful; see the notes after them.", "structure": {"cell": {"a": 11.585, "b": 3.845, "c": 6.06, "beta": 108.48}, "sites": [["Pd", "2a", 0, 0, 0], ["Pd", "4i", 0.1146, 0, 0.6758], ["Pd", "4i", 0.2223, 0, 0.3224], ["Pd", "4i", 0.4454, 0, 0.6737], ["Cu", "4i", 0.3313, 0, 1]], "relaxed_in": "r²SCAN", "before_relaxation": {"source": "a guess, made by putting other elements into another crystal's structure, and relaxing or resizing it with learned potentials", "space_group": "C2/m", "cell": {"a": 11.582, "b": 3.869, "c": 6.024, "beta": 108.61}, "sites": [["Pd", "2a", 0, 0, 0], ["Pd", "4i", 0.1151, 0, 0.677], ["Pd", "4i", 0.2225, 0, 0.3219], ["Pd", "4i", 0.4455, 0, 0.6736], ["Cu", "4i", 0.3316, 0, 0.9992]]}}, "values": {"formation_energy_eV_per_atom": -0.049, "energy_above_hull_meV_per_atom": 6, "cohesive_energy_eV_per_atom": 4.1, "band_gap_eV": 0.0, "states_at_fermi_level_per_eV_per_atom": 1.14, "unenhanced_sommerfeld_coefficient_mJ_per_K2_per_mol_of_atoms": 2.68, "density_g_per_cm3": 11.31, "volume_Å3_per_atom": 14.22, "magnetic_order": "ferromagnetic", "kind_of_order_is_decided_in_this_method": false, "net_moment_μB_per_formula_unit": 1.0, "dimensions_of_bonding": 3, "is_polar": false, "nearest_neighbours_Å": {"Pd–Cu": 2.64, "Pd–Pd": 2.69}, "neighbours": {"Pd1": "8 Pd (6 at 2.69 and 2 at 2.70 Å) and 4 Cu at 2.74 Å [cuboctahedron]", "Pd2": "3 Cu (1 at 2.65 and 2 at 2.68 Å) and 9 Pd at 2.69 to 2.83 Å [cuboctahedron]", "Pd3": "3 Cu (1 at 2.64 and 2 at 2.67 Å) and 9 Pd at 2.69 to 2.80 Å [cuboctahedron]", "Pd4": "10 Pd (2 at 2.69, 4 at 2.74 and 4 at 2.78 Å) and 2 Cu at 2.70 and 2.71 Å [cuboctahedron]", "Cu": "10 Pd at 2.64 to 2.74 Å and 2 Cu at 2.69 Å [cuboctahedron]"}, "lowest_mixture_of_other_formulas": [{"formula": "Pd", "share_of_atoms": 0.556}, {"formula": "PdCu", "space_group": "Pm-3m", "share_of_atoms": 0.444, "formation_energy_eV_per_atom": -0.124, "structure_is_from": "the Materials Project"}], "energy_above_that_mixture_meV_per_atom": 6}, "notes_on_the_results": {"notes": ["The relaxed crystal is itself among the listed phases, one built by analogy with a form of Pd₄Pt₃Cu₂.", "The magnetic order is undecided, since the lowest states are too close to rank with confidence. DFT often gives a metal weak moments that the real one lacks, so this one's may not be real."]}, "run_times": {"relaxation_and_ground_state": ["The learned potential PET-MAD, first guess at the structure, which DFT may not use (9 atoms): 16 s on 4 vCPUs (AMD EPYC).", "r²SCAN single point, 2 runs (9 atoms): 14 s (72 k-points, spin-polarised) and 15 s (360 k-points, light settings) on 4 vCPUs (AMD EPYC).", "r²SCAN single point, 11 runs: from 11 s (9 atoms, 420 k-points, spin-polarised, light settings) to 75 s (18 atoms, 210 k-points, spin-polarised, light settings) on 16 vCPUs (AMD EPYC), summing to 5.7 min.", "r²SCAN relaxation, 2 runs (9 atoms, 5 steps): 19 s (288 k-points, spin-polarised) and 24 s (784 k-points) on 16 vCPUs (AMD EPYC).", "r²SCAN single point with band energies (9 atoms, 784 k-points, bands at 465 k-points, spin-polarised): 51 s on 16 vCPUs (AMD EPYC).", "Together these used 2.0 vCPU-hours."]}}